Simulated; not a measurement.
{"material": "amorphous SiO₂/largely crystalline HfO₂ with an oxide layer of 75% P and 25% Ta", "family": "dipole layers between amorphous silica and largely crystalline hafnia", "design": {"dopant": "Ta", "codopant": "P", "share": 75}, "added_cations_1e14_per_cm2": {"P": 5.44, "Ta": 1.81}, "method": "Learned potentials made this structure. NEP89 quenched the two films, and PET-MAD relaxed them, and then, with every mass set to 25 u, melted the middle of the stack at 5000 K, held it at 3200 K for 4.5 ps, cooled it to 1400 K in 9 ps and then to 100 K, and relaxed it. r²SCAN at 500 eV (PAW, Γ point, dipole correction) then relaxed it for up to 12 steps, towards 0.12 eV/Å. Atoms tagged 0 stayed where the potentials put them, and those tagged 2 moved as one body. The undoped stacks' and crystalline oxides' values were calculated beforehand in the DFT code, with the same PAW files. A threshold shift is the vacuum step of a blank, which is the same stack with a layer of HfO₂, less this stack's. In trials with P alone, no chain of bonds joined the silica to the hafnia in 3 of 16 cells. The shift of such a cell is that of two separate faces with the oxide between them, and not of a bonded gate stack.", "check_against_measurements": "This method missed its check: for six elements, differences between mean shifts were 0.32 V off, where 0.25 was allowed and predicting no change gives 0.44. That supports a large change's direction, and not its size. The other quantities are unchecked.", "limits": "There is no silicon channel, gate metal or fixed charge, and the layer was put at the interface by hand. The potentials have no explicit long-range electrostatics. PET-MAD's energies favour large dipoles more than r²SCAN's do, so it probably exaggerates differences between layers. The slab's free faces can set its gap. The melt's height is fixed by an assumed volume for each oxide, which the added thickness mostly repeats.", "note": "This is one small glass. Its step scatters from glass to glass by 0.6 to 1.2 V, depending on the layer, so only the mean of many is a prediction. A state's shares are as the DFT code divides it among the atoms, and another division would give other shares.", "zero_of_the_shifts": "The blank only adds HfO₂ to HfO₂, which should shift nothing, yet its vacuum step lies 0.26 ± 0.05 V from that of the stack with no layer, for an unknown cause. So the zero of these shifts is unsure by about that much, and those from the blank were mostly more negative than the measured ones.", "r2SCAN": {"vacuum_step_hafnia_less_silica_eV": -3.621, "slab_gap_eV": 2.095, "highest_filled_state_shares": {"O": 0.95, "Si": 0.05, "Hf": 0.0, "P": 0.0, "Ta": 0.0}, "lowest_empty_state_shares": {"O": 0.41, "Si": 0.0, "Hf": 0.58, "P": 0.0, "Ta": 0.0}, "threshold_shift_V": 2.252, "largest_force_left_eV_per_angstrom": 0.108, "dopants": {"P": {"effective_coordination_number": 3.89, "oxygen_bond_angstrom": 1.535, "share_of_its_oxygens_on_Si": 0.1, "share_of_its_oxygens_on_Hf": 0.62}, "Ta": {"effective_coordination_number": 3.92, "oxygen_bond_angstrom": 1.869, "share_of_its_oxygens_on_Si": 0.11, "share_of_its_oxygens_on_Hf": 0.44}}, "Si_O_Si_bridges": 47, "oxygens_on_one_Si": 3, "O_O_bonds": 0}, "structure_from_the_learned_potentials": {"cell_angstrom": [10.5, 10.5, 30.0], "elements": "O O Si O O O O Si Si O O Si O O O Si O O Si Si Si O O Si O O O Si O O Si Si O O O O O Si Si O O O Si Si O O Si O O Si O O O O O O O O O Si O Si Si O O O O Si Si O O Si Hf O O O Hf Hf O O O Hf O Hf O Hf Hf O O Hf Hf O O O O Hf O O O O Hf Hf O Hf Hf O O O O O O O O O Hf Hf Hf Hf O O O O O Hf O O Hf O O O O Hf O O O Hf Hf O O O Hf O O O O O O O O O O O O O O O O O O P P P O Ta O O O P P Ta P O", "tags": "1000101110101100011011011111001100111011010100010001010111100101000010001122121211112122222221222112121221121122111212221221111111121222112212211111111111111111111111111111", "positions_angstrom": [[9.869, 2.5, 10.638], [0.514, 7.755, 7.911], [7.578, 5.099, 5.949], [5.448, 2.96, 7.304], [0.117, 10.16, 11.008], [6.96, 9.418, 5.732], [9.994, 7.679, 12.021], [9.41, 3.274, 11.931], [2.548, 0.585, 9.333], [1.35, 4.02, 5.365], [1.697, 9.196, 12.748], [0.034, 3.964, 6.349], [1.14, 1.308, 9.474], [4.426, 9.444, 12.614], [3.249, 5.728, 5.595], [6.077, 6.374, 8.203], [7.47, 6.648, 5.376], [10.005, 6.216, 9.789], [10.031, 0.924, 10.062], [3.808, 7.034, 6.359], [6.502, 2.537, 11.689], [7.945, 2.794, 12.4], [5.039, 7.69, 5.53], [8.265, 9.799, 14.247], [1.388, 5.99, 11.706], [8.39, 0.391, 10.501], [6.513, 2.066, 10.133], [5.114, 4.906, 10.574], [6.71, 7.757, 7.636], [0.316, 5.029, 7.541], [6.989, 0.537, 9.706], [3.022, 9.342, 11.762], [4.504, 6.445, 7.733], [2.979, 3.756, 7.436], [6.399, 5.033, 14.818], [3.056, 0.143, 10.823], [9.521, 4.899, 11.97], [4.164, 3.02, 8.26], [10.312, 6.202, 11.387], [9.675, 9.768, 13.496], [4.05, 3.232, 5.112], [2.059, 6.114, 9.226], [5.555, 2.891, 5.697], [0.113, 9.188, 12.27], [9.461, 0.794, 8.543], [3.743, 1.508, 8.669], [9.966, 0.881, 7.014], [6.07, 10.001, 10.646], [0.534, 10.145, 6.701], [2.902, 4.169, 5.845], [2.411, 9.718, 8.44], [6.08, 5.976, 9.782], [6.595, 4.036, 5.185], [5.821, 4.01, 11.717], [0.008, 2.388, 6.737], [5.81, 1.317, 12.551], [3.113, 2.04, 15.149], [3.911, 5.714, 11.256], [2.946, 8.028, 10.827], [0.559, 6.25, 8.552], [9.084, 4.483, 5.784], [5.832, 10.197, 12.246], [1.488, 8.949, 7.355], [4.436, 3.901, 9.546], [8.576, 0.774, 6.204], [6.12, 1.372, 5.522], [6.996, 5.216, 7.485], [7.029, 0.372, 6.458], [2.595, 6.459, 10.726], [2.605, 8.134, 6.469], [6.599, 0.377, 8.082], [6.583, 7.89, 6.012], [0.85, 0.273, 20.947], [2.409, 9.192, 21.23], [6.413, 5.565, 24.88], [1.494, 0.317, 23.074], [0.692, 1.19, 17.785], [2.605, 9.064, 23.355], [10.318, 6.476, 20.264], [9.271, 3.816, 22.875], [6.764, 2.834, 16.726], [2.604, 3.924, 16.176], [6.476, 4.105, 19.502], [1.885, 3.638, 20.083], [3.97, 2.067, 24.844], [5.327, 2.39, 18.243], [0.018, 0.314, 24.461], [4.024, 0.318, 22.88], [9.219, 2.067, 24.835], [2.608, 2.067, 23.364], [7.855, 5.564, 23.352], [9.218, 5.57, 24.831], [6.414, 9.06, 24.88], [0.042, 8.947, 20.657], [1.162, 2.065, 24.888], [5.269, 0.312, 24.464], [4.021, 3.814, 22.88], [7.172, 6.598, 19.838], [1.705, 5.721, 17.117], [6.74, 3.813, 23.073], [5.363, 7.369, 21.087], [5.268, 7.312, 24.458], [0.051, 7.547, 16.494], [5.269, 3.813, 24.465], [7.856, 2.064, 23.357], [2.034, 2.031, 21.24], [5.715, 5.564, 21.693], [1.491, 3.815, 23.074], [10.467, 3.69, 20.071], [3.769, 7.429, 19.964], [9.268, 7.314, 22.868], [6.741, 0.314, 23.07], [1.765, 2.948, 17.958], [8.529, 4.821, 18.55], [8.805, 2.766, 19.609], [0.016, 3.815, 24.463], [3.654, 9.615, 19.543], [2.605, 5.567, 23.358], [1.16, 5.568, 24.882], [9.272, 0.319, 22.873], [8.748, 8.257, 18.081], [4.019, 7.312, 22.874], [6.413, 2.061, 24.884], [6.496, 0.535, 20.698], [3.961, 3.418, 19.609], [8.064, 1.942, 21.251], [1.571, 7.283, 20.592], [10.116, 1.11, 19.601], [2.317, 5.423, 21.117], [7.062, 1.521, 18.98], [4.736, 0.756, 19.37], [0.016, 7.314, 24.455], [5.237, 9.369, 20.858], [1.488, 7.315, 23.063], [3.971, 9.063, 24.83], [7.855, 9.064, 23.35], [5.144, 3.782, 21.163], [5.544, 1.97, 21.576], [6.739, 7.314, 23.062], [1.162, 9.062, 24.88], [8.969, 7.886, 20.114], [9.22, 9.066, 24.825], [3.969, 5.568, 24.835], [0.151, 1.866, 15.516], [7.739, 9.108, 21.155], [6.326, 5.867, 17.66], [1.581, 7.818, 18.505], [3.558, 5.249, 15.094], [9.314, 2.242, 17.602], [2.438, 7.954, 16.121], [4.901, 7.578, 15.7], [9.09, 3.66, 14.958], [3.884, 9.871, 15.293], [1.902, 0.189, 19.211], [1.069, 4.127, 14.833], [8.005, 0.681, 15.09], [8.506, 8.703, 15.578], [4.472, 3.968, 17.038], [4.664, 1.108, 16.817], [0.022, 3.078, 14.591], [9.452, 8.702, 16.806], [3.445, 0.811, 15.976], [10.146, 10.014, 16.989], [8.31, 2.274, 16.035], [6.985, 9.554, 13.298], [10.458, 2.687, 13.115], [4.163, 8.947, 17.651], [3.911, 8.58, 16.217], [1.465, 7.196, 17.134], [5.218, 5.519, 15.962], [7.158, 5.369, 18.831], [2.213, 0.335, 16.708]]}, "structure_after_r2SCAN": {"cell_angstrom": [10.5, 10.5, 30.0], "elements": "O O Si O O O O Si Si O O Si O O O Si O O Si Si Si O O Si O O O Si O O Si Si O O O O O Si Si O O O Si Si O O Si O O Si O O O O O O O O O Si O Si Si O O O O Si Si O O Si Hf O O O Hf Hf O O O Hf O Hf O Hf Hf O O Hf Hf O O O O Hf O O O O Hf Hf O Hf Hf O O O O O O O O O Hf Hf Hf Hf O O O O O Hf O O Hf O O O O Hf O O O Hf Hf O O O Hf O O O O O O O O O O O O O O O O O O P P P O Ta O O O P P Ta P O", "tags": "1000101110101100011011011111001100111011010100010001010111100101000010001122121211112122222221222112121221121122111212221221111111121222112212211111111111111111111111111111", "positions_angstrom": [[9.847, 2.621, 10.577], [0.514, 7.755, 7.911], [7.578, 5.099, 5.949], [5.448, 2.96, 7.304], [0.078, 10.273, 11.015], [6.96, 9.418, 5.732], [9.923, 7.8, 11.996], [9.306, 3.426, 11.817], [2.524, 0.608, 9.307], [1.35, 4.02, 5.365], [1.619, 9.296, 12.774], [0.034, 3.964, 6.349], [1.132, 1.368, 9.458], [4.353, 9.503, 12.595], [3.249, 5.728, 5.595], [6.077, 6.374, 8.203], [7.47, 6.648, 5.376], [9.967, 6.291, 9.756], [10.013, 1.018, 10.045], [3.808, 7.034, 6.359], [6.427, 2.602, 11.63], [7.886, 2.851, 12.335], [5.039, 7.69, 5.53], [8.152, 10.058, 14.149], [1.274, 6.036, 11.723], [8.355, 0.524, 10.514], [6.45, 2.128, 10.084], [5.048, 4.955, 10.564], [6.71, 7.757, 7.636], [0.316, 5.029, 7.541], [6.967, 0.6, 9.686], [2.935, 9.391, 11.764], [4.504, 6.445, 7.733], [2.979, 3.756, 7.436], [6.141, 5.565, 14.551], [2.996, 0.176, 10.814], [9.328, 5.053, 11.888], [4.164, 3.02, 8.26], [10.215, 6.32, 11.354], [9.595, 9.923, 13.478], [4.05, 3.232, 5.112], [2.032, 6.106, 9.26], [5.555, 2.891, 5.697], [0.044, 9.302, 12.266], [9.461, 0.794, 8.543], [3.743, 1.508, 8.669], [9.966, 0.881, 7.014], [6.03, 10.076, 10.619], [0.534, 10.145, 6.701], [2.902, 4.169, 5.845], [2.411, 9.718, 8.44], [6.042, 6.002, 9.791], [6.595, 4.036, 5.185], [5.755, 4.068, 11.719], [0.008, 2.388, 6.737], [5.704, 1.41, 12.507], [2.814, 2.608, 14.938], [3.842, 5.742, 11.275], [2.831, 8.053, 10.876], [0.559, 6.25, 8.552], [9.084, 4.483, 5.784], [5.728, 10.289, 12.193], [1.488, 8.949, 7.355], [4.398, 3.923, 9.546], [8.576, 0.774, 6.204], [6.12, 1.372, 5.522], [6.996, 5.216, 7.485], [7.029, 0.372, 6.458], [2.516, 6.478, 10.761], [2.605, 8.134, 6.469], [6.599, 0.377, 8.082], [6.583, 7.89, 6.012], [0.595, 0.86, 20.693], [2.12, 9.777, 21.009], [6.056, 6.162, 24.658], [1.137, 0.914, 22.852], [0.396, 1.736, 17.527], [2.248, 9.661, 23.134], [10.142, 7.013, 20.061], [8.914, 4.413, 22.654], [6.463, 3.242, 16.413], [2.386, 4.509, 15.973], [6.047, 4.744, 19.226], [1.558, 4.218, 19.818], [3.614, 2.664, 24.623], [5.038, 2.972, 18.001], [-0.339, 0.911, 24.24], [3.667, 0.915, 22.658], [8.862, 2.664, 24.614], [2.251, 2.664, 23.143], [7.498, 6.162, 23.131], [8.861, 6.167, 24.61], [6.057, 9.657, 24.659], [-0.267, 9.526, 20.516], [0.805, 2.662, 24.666], [4.912, 0.909, 24.243], [3.664, 4.411, 22.659], [6.911, 7.132, 19.613], [1.626, 6.297, 17.052], [6.383, 4.41, 22.852], [5.249, 8.034, 20.836], [4.911, 7.909, 24.237], [-0.118, 8.004, 16.396], [4.912, 4.41, 24.244], [7.5, 2.661, 23.136], [1.714, 2.632, 21.02], [5.376, 6.193, 21.47], [1.134, 4.412, 22.853], [10.149, 4.234, 19.899], [3.599, 8.026, 19.761], [8.911, 7.911, 22.647], [6.384, 0.911, 22.849], [1.451, 3.504, 17.741], [8.215, 5.297, 18.384], [8.52, 3.279, 19.384], [-0.341, 4.412, 24.242], [3.373, 10.175, 19.299], [2.248, 6.164, 23.137], [0.804, 6.165, 24.66], [8.916, 0.916, 22.652], [8.588, 8.697, 18.012], [3.662, 7.91, 22.653], [6.056, 2.658, 24.663], [6.105, 1.168, 20.498], [3.617, 3.978, 19.374], [7.723, 2.532, 21.042], [1.368, 7.857, 20.397], [9.831, 1.655, 19.377], [2.07, 5.991, 20.894], [6.735, 2.143, 18.792], [4.437, 1.338, 19.139], [-0.341, 7.912, 24.234], [4.854, 10.021, 20.708], [1.131, 7.912, 22.842], [3.614, 9.66, 24.609], [7.498, 9.661, 23.129], [4.767, 4.425, 20.92], [5.185, 2.614, 21.358], [6.382, 7.911, 22.841], [0.806, 9.659, 24.659], [8.742, 8.376, 20.034], [8.863, 9.663, 24.604], [3.612, 6.165, 24.614], [-0.06, 2.352, 15.437], [7.296, 9.533, 20.955], [6.15, 6.471, 17.365], [1.434, 8.454, 18.34], [3.296, 5.838, 14.884], [8.954, 2.698, 17.378], [2.242, 8.517, 15.941], [4.695, 8.175, 15.45], [8.834, 4.061, 14.731], [3.633, 10.454, 15.06], [1.631, 0.761, 18.986], [0.758, 4.656, 14.761], [7.886, 0.991, 14.916], [8.284, 9.038, 15.537], [4.258, 4.572, 16.819], [4.343, 1.69, 16.61], [-0.198, 3.534, 14.47], [9.261, 9.129, 16.72], [3.147, 1.372, 15.751], [9.923, 10.46, 16.864], [8.018, 2.665, 15.762], [6.886, 9.69, 13.251], [10.392, 3.012, 13.047], [3.987, 9.545, 17.414], [3.709, 9.169, 15.986], [1.325, 7.762, 16.992], [4.994, 6.114, 15.689], [6.863, 5.922, 18.587], [1.936, 0.861, 16.484]]}, "run_times": ["melt and quench of 2 cells with the learned potential PET-MAD, 64 runs (172 atoms): 2,113 to 5,304 s each on 4 vCPUs (AMD EPYC, Intel Xeon).", "r²SCAN relaxation, 128 runs (172 atoms): 117 to 1,075 s each on 16 vCPUs (AMD EPYC, Intel Xeon).", "HSE06 single point, 4 runs (172 atoms): 440 to 732 s each on 16 vCPUs (AMD EPYC, Intel Xeon)."]}